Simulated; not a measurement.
{"formula": "Eu(BH4)3", "space_group": "Fm-3c", "property": "refractive index and optical absorption", "method": {"name": "r²SCAN by independent particles, moved to HSE06's gap, without excitons, local fields, phonons or spin–orbit coupling", "program": "dft", "known_error": "We have no test on magnets, and in our tests on 54 other crystals with direct gaps over 1.2 eV, it missed the refractive index measured below the gap by 3% on average."}, "notes": ["Spin–orbit coupling, which is left out, splits a partly filled f shell, and may change the gap and this spectrum markedly.", "The onsets share the error of HSE06's gap. We have no test on trivalent europium, whose empty 4f level may set the gap, and in our tests on three chalcogenides of divalent europium, whose gaps start from 4f levels, HSE06 was 1 to 1.5 eV narrower than the measured gap.", "Coordinates of k are in the reciprocal axes of the conventional cell.", "The remaining notes are on the crystal's structure and ground state.", "r²SCAN puts Eu's filled 4f levels too high, which narrows the gap of a compound of divalent Eu or closes it, and its volume can be 5% too small. It also binds trivalent Eu too weakly, by about 0.6 eV for each Eu atom beyond its usual error, in our test against measurement.", "Beside the open 4f shell of trivalent Ce, Eu or Yb, the gap in r²SCAN usually opens at the 4f levels, and was 4 to 8 times too narrow in our tests on five oxides.", "r²SCAN can choose the wrong magnetic order, or give one to a crystal that really has none."], "caution": "Some of these results are doubtful; see the notes after them.", "values": {"refractive_index_at_long_wavelengths": 1.64, "electronic_permittivity": 2.7, "refractive_index_at_589_nm": 1.73, "abbe_number": null, "onset_of_direct_absorption_at_1_per_μm_eV": 2.68, "onset_above_band_gap_eV": 0.05, "onset_of_direct_absorption_at_10_per_μm_eV": 2.71, "direct_absorption_at_589_nm_per_μm": 0, "efficiency_of_an_ideal_solar_cell_0.5_μm_thick_by_direct_absorption_percent": 6.3}, "structure": {"cell": {"a": 11.223}, "sites": [["Eu", "8b", 0, 0, 0], ["B", "24c", 0.25, 0, 0], ["H", "96i", 0, 0.0909, 0.1895]], "relaxed_in": "r²SCAN", "starting_structure": "a guess, made by putting other elements into another crystal's structure, and relaxing or resizing it with learned potentials"}, "ground_state": {"method": "r²SCAN", "program": "dft", "energy_above_hull_meV_per_atom": 77, "magnetic_order": "antiferromagnetic"}, "notes_on_the_results": {"notes": ["Every transition is moved up by 2.13 eV, which makes the least direct gap 2.68 eV, as in HSE06. The band gap in HSE06 is 2.63 eV, and without phonons nothing is absorbed between the two.", "The transition across r²SCAN's least direct gap, at a point near k = (0.24, 0.05, 0.05), is forbidden or nearly so: its Kane energy 2|p|²/m is under 0.01 eV. No transition at that point up to 3.0 eV higher has a mean Kane energy of 1 eV. But absorption is strong just above that gap, so the transition across the least direct gap doesn't describe the edge.", "Up to 10 eV, the mean ε₂, smoothed by 0.1 eV, has 5 peaks, of which the lowest in energy and the most prominent are 1.6 at 3.3 eV, 1.4 at 7.4 eV, 2.6 at 8.3 eV and 3.5 at 9.8 eV.", "The mean index rises by 0.1820 from 656 to 486 nm, for an Abbe number of 4.0, which doesn't count, since the crystal absorbs at or near those wavelengths.", "Sunlight (AM1.5G) offers 4.7 mA/cm² above the band gap of 2.63 eV, of which a film 500 nm thick on a mirror, with no reflection at its front, absorbs 3.0 by direct transitions. With only the radiative loss of a perfect absorber with that gap, a film's efficiency would be 6.3%. That is as uncertain as the absorption near the edge.", "The shift exceeds the gap that it corrects, so the strength of the absorption near the edge is uncertain. Where that absorption is strong, the index is uncertain too, even at long wavelengths. In a magnet one shift for all transitions is crude, and those within an ion's own shell, which colour many such crystals, are missing. Its magnetic order, with its orbitals, has less symmetry than the given structure, and so adds to any difference between polarisations. Domains, or warmth, would average that part out. r²SCAN misplaces the f levels of Eu, so the transitions from or to them are unreliable.", "The order of its spins splits polarisations that the given structure makes alike, so the spread of the onsets is unsure, and the birefringence may owe something to that order.", "The remaining notes are on the crystal's structure and ground state.", "Its Eu has a moment of about 6 μB, which marks it as trivalent, or nearly so. The real trivalent ion has no moment in its ground state, since its orbital moment, which is left out here, cancels its spin. r²SCAN also puts its one empty majority-spin 4f level at or just above the Fermi level, which closes any real gap or makes it far too narrow.", "A distortion to a lower symmetry strains the crystal by up to 1.0% and shifts atoms by up to 0.06 Å, which is averaged out in the structure that is given."]}, "run_times": {"this_property": ["HSE06 single point with band energies (32 atoms, 3×3×3 k-mesh, bands at 4 k-points, spin-polarised): 61 s on 16 vCPUs (Intel Xeon).", "r²SCAN single point with independent-particle optics (32 atoms, 5×5×5 k-mesh, 145 bands, k·p interpolation between the k-points, spin-polarised): 47 s on 16 vCPUs (AMD EPYC).", "r²SCAN single point with independent-particle optics (32 atoms, 5×5×5 k-mesh, 1 k-point for the optics, 64 empty bands, spin-polarised): 76 s on 16 vCPUs (Intel Xeon).", "Together these used 49 vCPU-minutes."]}}